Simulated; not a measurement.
{"formula": "TmN", "space_group": "Fm-3m", "property": "band gap", "method": {"name": "HSE06, without phonons or spin–orbit coupling", "program": "our DFT code", "known_error": "In our tests on six semiconductors with 4f electrons in the core, HSE06's gap was narrower than the measured one, mostly an edge of absorption, by 0.35 eV on average and by up to 0.6."}, "notes": ["Real 4f levels can lie within the gap, and absorb light below it.", "The remaining notes are on the crystal's structure and ground state.", "Tm is calculated as trivalent, with its 4f electrons held in the core, so their moment and levels are left out. Its PAW file is pslibrary's, regenerated with an added f projector that was set by agreement with VASP."], "values": {"band_gap_eV": 1.0, "gap_type": "indirect", "valence_top_at": "Γ", "conduction_bottom_at": "X", "least_direct_gap_eV": 1.56, "least_direct_gap_at": "X"}, "structure": {"cell": {"a": 4.783}, "sites": [["Tm", "4a", 0, 0, 0], ["N", "4b", 0.5, 0.5, 0.5]], "relaxed_in": "r²SCAN", "starting_structure": "a measured one from the Crystallography Open Database"}, "ground_state": {"method": "r²SCAN", "program": "our DFT code", "energy_above_hull_meV_per_atom": 0, "band_gap_eV": 0.51, "magnetic_order_without_4f_moments": "none"}, "run_times": {"this_property": ["Our DFT code, HSE06 single point (2 atoms, 8×8×8 k-mesh): 5 s on 16 vCPUs (AMD EPYC)."]}}